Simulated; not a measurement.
{"material": "amorphous Sr₀.₉Tb₀.₁O₁.₀₅ on GaN", "family": "amorphous insulators on GaN and silicon carbide", "design": {"channel": "GaN", "host": "Sr", "guest": "Tb", "share": 0.1, "nitrogen": 0}, "what": "one periodic stack of partly crystallised Sr₀.₉Tb₀.₁O₁.₀₅ and GaN(0001), with two interfaces", "formula": "Ga120Sr50Tb6H18N120O68", "method": "Quenched from the melt with the learned potential PET-MAD, and partly relaxed in r²SCAN (our DFT code) with the channel's inner planes held. The barriers use this stack's line-up, HSE06 edges for the channel, and dielectric-dependent PBE0 edges for the vibrating glass. The channel is two mirrored halves, whose backs are capped with hydrogen and face each other across a gap.", "check_against_measurements": {"summary": "Barriers for holes were compared with 18 photoemission values from three groups, mostly of simple oxides on GaN. A change of insulator within one group's values was 0.63 eV off, against 1.03 eV for predicting no change, but among the metal oxides alone it was hardly better than predicting no change. Barriers for electrons failed the same check (1.6 eV off, no better than no change), and oxynitrides, the interface's own dipole and the other properties are unchecked.", "properties": {"barrier for holes": {"bar": "missed, with an error in a change of 0.63 eV, where 0.5 was allowed and predicting no change gives 1.03", "least_change_taken_as_resolved": "0.65 eV"}}, "failed": {"barrier for electrons": "an error in a change of 1.63 eV, against a bar of 0.50 and 1.60 for predicting no change"}}, "known_limit": "Against 12 measured cases on GaN and SiC, ten of this method's conduction edges were within about 0.8 eV, as often high as low. MgO's was about 3 eV too low, and that of an oxide of Al and Ti 1.5 eV too high. So a change in the barrier for electrons between insulators was no better than predicting none. Where our DFT code holds a lanthanide's 4f shell in the core, it uses pslibrary's PAW files with an added f projector. That projector was set by agreement with VASP, so a repeat in VASP isn't wholly independent.", "caveats": ["The learned potential treated Tb as Y. DFT has Tb with its 4f shell in the core, so the edges leave out any 4f levels.", "By our own rule, a cell is partly crystallised if its cations' strongest Bragg peak is over half a perfect crystal's. Glassy ones have 0.15 to 0.4 of it, and some lie between.", "The hybrid's gaps of these glasses can miss those of real films by about 2 eV either way. Silica's is 9.9 eV against a measured 8.9 (Afanas'ev and Stesmans, 2000), and MgO's barriers on GaN are 2.3 eV for holes and 0.1 for electrons, against a measured 1.2 and 2.8 (Supardan and colleagues, 2019)."], "quench_ps": 13.8, "partly_crystallised": true, "strongest_bragg_peak_of_the_cations": 0.537, "barriers_ev": {"electrons": 0.877, "holes": 0.127}, "r2scan_gap_at_one_k_point_ev": 1.647, "largest_force_left_ev_angstrom": 0.198, "structure_from_learned_potential": {"lattice_angstrom": [[9.567, 5.524, 0.0], [-9.567, 5.524, 0.0], [0.0, 0.0, 54.481]], "sites_fractional": [["Ga", 0.0094, 0.4964, 0.5171], ["Ga", 0.1535, 0.8235, 0.5162], ["Ga", 0.0059, 0.0163, 0.5168], ["Ga", 0.1662, 0.3314, 0.509], ["Ga", 0.339, 0.6821, 0.517], ["Ga", 0.346, 0.1624, 0.5165], ["Ga", 0.4871, 0.4896, 0.5171], ["Ga", 0.6765, 0.8273, 0.5172], ["Ga", 0.5005, 0.0008, 0.5084], ["Ga", 0.6707, 0.3461, 0.5172], ["Ga", 0.8326, 0.6667, 0.5086], ["Ga", 0.8162, 0.1559, 0.5178], ["N", 0.1674, 0.6659, 0.5035], ["N", 0.325, 0.9879, 0.5028], ["N", 0.1803, 0.17, 0.5029], ["N", 0.3302, 0.5076, 0.5038], ["N", 0.5122, 0.8367, 0.5033], ["N", 0.5013, 0.3339, 0.5035], ["N", 0.6578, 0.6544, 0.503], ["N", 0.8327, 0.0003, 0.5041], ["N", 0.6639, 0.1755, 0.503], ["N", 0.8445, 0.5033, 0.5035], ["N", 0.9966, 0.8418, 0.5033], ["N", 0.9913, 0.3213, 0.5039], ["Ga", 0.1668, 0.6664, 0.4679], ["Ga", 0.3305, 0.9986, 0.4668], ["Ga", 0.1685, 0.1653, 0.4669], ["Ga", 0.3349, 0.5029, 0.4673], ["Ga", 0.5016, 0.8317, 0.467], ["Ga", 0.5003, 0.3335, 0.4679], ["Ga", 0.6636, 0.6651, 0.467], ["Ga", 0.8331, 0.0001, 0.4682], ["Ga", 0.6686, 0.1699, 0.467], ["Ga", 0.8347, 0.4984, 0.4671], ["Ga", 0.0014, 0.8363, 0.467], ["Ga", 0.9969, 0.3317, 0.4673], ["N", 0.0, 0.5, 0.4556], ["N", 0.1667, 0.8333, 0.4556], ["N", 0.0, 0.0, 0.4556], ["N", 0.1667, 0.3333, 0.4556], ["N", 0.3333, 0.6667, 0.4556], ["N", 0.3333, 0.1667, 0.4556], ["N", 0.5, 0.5, 0.4556], ["N", 0.6667, 0.8333, 0.4556], ["N", 0.5, 0.0, 0.4556], ["N", 0.6667, 0.3333, 0.4556], ["N", 0.8333, 0.6667, 0.4556], ["N", 0.8333, 0.1667, 0.4556], ["Ga", 0.0, 0.5, 0.4197], ["Ga", 0.1667, 0.8333, 0.4197], ["Ga", 0.0, 0.0, 0.4197], ["Ga", 0.1667, 0.3333, 0.4197], ["Ga", 0.3333, 0.6667, 0.4197], ["Ga", 0.3333, 0.1667, 0.4197], ["Ga", 0.5, 0.5, 0.4197], ["Ga", 0.6667, 0.8333, 0.4197], ["Ga", 0.5, 0.0, 0.4197], ["Ga", 0.6667, 0.3333, 0.4197], ["Ga", 0.8333, 0.6667, 0.4197], ["Ga", 0.8333, 0.1667, 0.4197], ["N", 0.1667, 0.6667, 0.4079], ["N", 0.3333, 1.0, 0.4079], ["N", 0.1667, 0.1667, 0.4079], ["N", 0.3333, 0.5, 0.4079], ["N", 0.5, 0.8333, 0.4079], ["N", 0.5, 0.3333, 0.4079], ["N", 0.6667, 0.6667, 0.4079], ["N", 0.8333, 1.0, 0.4079], ["N", 0.6667, 0.1667, 0.4079], ["N", 0.8333, 0.5, 0.4079], ["N", 0.0, 0.8333, 0.4079], ["N", 1.0, 0.3333, 0.4079], ["Ga", 0.1667, 0.6667, 0.372], ["Ga", 0.3333, 1.0, 0.372], ["Ga", 0.1667, 0.1667, 0.372], ["Ga", 0.3333, 0.5, 0.372], ["Ga", 0.5, 0.8333, 0.372], ["Ga", 0.5, 0.3333, 0.372], ["Ga", 0.6667, 0.6667, 0.372], ["Ga", 0.8333, 1.0, 0.372], ["Ga", 0.6667, 0.1667, 0.372], ["Ga", 0.8333, 0.5, 0.372], ["Ga", 0.0, 0.8333, 0.372], ["Ga", 1.0, 0.3333, 0.372], ["N", 0.0, 0.5, 0.3602], ["N", 0.1667, 0.8333, 0.3602], ["N", 0.0, 0.0, 0.3602], ["N", 0.1667, 0.3333, 0.3602], ["N", 0.3333, 0.6667, 0.3602], ["N", 0.3333, 0.1667, 0.3602], ["N", 0.5, 0.5, 0.3602], ["N", 0.6667, 0.8333, 0.3602], ["N", 0.5, 0.0, 0.3602], ["N", 0.6667, 0.3333, 0.3602], ["N", 0.8333, 0.6667, 0.3602], ["N", 0.8333, 0.1667, 0.3602], ["Ga", 0.0, 0.5, 0.3243], ["Ga", 0.1667, 0.8333, 0.3243], ["Ga", 0.0, 0.0, 0.3243], ["Ga", 0.1667, 0.3333, 0.3243], ["Ga", 0.3333, 0.6667, 0.3243], ["Ga", 0.3333, 0.1667, 0.3243], ["Ga", 0.5, 0.5, 0.3243], ["Ga", 0.6667, 0.8333, 0.3243], ["Ga", 0.5, 0.0, 0.3243], ["Ga", 0.6667, 0.3333, 0.3243], ["Ga", 0.8333, 0.6667, 0.3243], ["Ga", 0.8333, 0.1667, 0.3243], ["N", 0.1667, 0.6667, 0.3126], ["N", 0.3333, 1.0, 0.3126], ["N", 0.1667, 0.1667, 0.3126], ["N", 0.3333, 0.5, 0.3126], ["N", 0.5, 0.8333, 0.3126], ["N", 0.5, 0.3333, 0.3126], ["N", 0.6667, 0.6667, 0.3126], ["N", 0.8333, 1.0, 0.3126], ["N", 0.6667, 0.1667, 0.3126], ["N", 0.8333, 0.5, 0.3126], ["N", 0.0, 0.8333, 0.3126], ["N", 1.0, 0.3333, 0.3126], ["H", 0.3333, 1.0, 0.2938], ["H", 0.1667, 0.1667, 0.2938], ["H", 0.3333, 0.5, 0.2938], ["H", 0.5, 0.8333, 0.2938], ["H", 0.6667, 0.6667, 0.2938], ["H", 0.6667, 0.1667, 0.2938], ["H", 0.8333, 0.5, 0.2938], ["H", 0.0, 0.8333, 0.2938], ["H", 1.0, 0.3333, 0.2938], ["Ga", 0.9944, 0.4957, 0.0082], ["Ga", 0.1698, 0.833, 0.0048], ["Ga", 0.992, 0.9962, 0.9947], ["Ga", 0.1751, 0.3418, 0.9966], ["Ga", 0.3309, 0.6762, 0.9984], ["Ga", 0.322, 0.1531, 0.997], ["Ga", 0.5075, 0.5052, 0.9978], ["Ga", 0.6662, 0.8321, 0.9986], ["Ga", 0.5133, 0.0063, 0.9983], ["Ga", 0.6592, 0.3279, 0.0093], ["Ga", 0.8428, 0.6567, 0.9987], ["Ga", 0.8407, 0.1803, 0.9979], ["N", 0.1615, 0.6639, 0.0136], ["N", 0.3391, 0.9983, 0.0112], ["N", 0.1611, 0.1649, 0.0093], ["N", 0.3412, 0.5101, 0.0102], ["N", 0.5008, 0.836, 0.0114], ["N", 0.4901, 0.3271, 0.011], ["N", 0.6778, 0.6678, 0.0107], ["N", 0.8325, 0.0057, 0.0098], ["N", 0.6729, 0.1687, 0.0135], ["N", 0.8282, 0.4934, 0.0152], ["N", 0.0017, 0.8336, 0.0105], ["N", 0.009, 0.3364, 0.0125], ["Ga", 0.1689, 0.6676, 0.0495], ["Ga", 0.3363, 0.002, 0.0476], ["Ga", 0.1646, 0.1659, 0.0458], ["Ga", 0.3341, 0.5014, 0.0463], ["Ga", 0.5007, 0.8336, 0.047], ["Ga", 0.4946, 0.3329, 0.048], ["Ga", 0.6677, 0.6671, 0.0467], ["Ga", 0.8334, 0.0003, 0.0461], ["Ga", 0.6678, 0.1636, 0.0489], ["Ga", 0.833, 0.5016, 0.0505], ["Ga", 0.9987, 0.8346, 0.0472], ["Ga", 0.0013, 0.3302, 0.0483], ["N", 0.0, 0.5, 0.0594], ["N", 0.1667, 0.8333, 0.0594], ["N", 0.0, 0.0, 0.0594], ["N", 0.1667, 0.3333, 0.0594], ["N", 0.3333, 0.6667, 0.0594], ["N", 0.3333, 0.1667, 0.0594], ["N", 0.5, 0.5, 0.0594], ["N", 0.6667, 0.8333, 0.0594], ["N", 0.5, 0.0, 0.0594], ["N", 0.6667, 0.3333, 0.0594], ["N", 0.8333, 0.6667, 0.0594], ["N", 0.8333, 0.1667, 0.0594], ["Ga", 0.0, 0.5, 0.0953], ["Ga", 0.1667, 0.8333, 0.0953], ["Ga", 0.0, 0.0, 0.0953], ["Ga", 0.1667, 0.3333, 0.0953], ["Ga", 0.3333, 0.6667, 0.0953], ["Ga", 0.3333, 0.1667, 0.0953], ["Ga", 0.5, 0.5, 0.0953], ["Ga", 0.6667, 0.8333, 0.0953], ["Ga", 0.5, 0.0, 0.0953], ["Ga", 0.6667, 0.3333, 0.0953], ["Ga", 0.8333, 0.6667, 0.0953], ["Ga", 0.8333, 0.1667, 0.0953], ["N", 0.1667, 0.6667, 0.1071], ["N", 0.3333, 1.0, 0.1071], ["N", 0.1667, 0.1667, 0.1071], ["N", 0.3333, 0.5, 0.1071], ["N", 0.5, 0.8333, 0.1071], ["N", 0.5, 0.3333, 0.1071], ["N", 0.6667, 0.6667, 0.1071], ["N", 0.8333, 1.0, 0.1071], ["N", 0.6667, 0.1667, 0.1071], ["N", 0.8333, 0.5, 0.1071], ["N", 0.0, 0.8333, 0.1071], ["N", 1.0, 0.3333, 0.1071], ["Ga", 0.1667, 0.6667, 0.143], ["Ga", 0.3333, 1.0, 0.143], ["Ga", 0.1667, 0.1667, 0.143], ["Ga", 0.3333, 0.5, 0.143], ["Ga", 0.5, 0.8333, 0.143], ["Ga", 0.5, 0.3333, 0.143], ["Ga", 0.6667, 0.6667, 0.143], ["Ga", 0.8333, 1.0, 0.143], ["Ga", 0.6667, 0.1667, 0.143], ["Ga", 0.8333, 0.5, 0.143], ["Ga", 0.0, 0.8333, 0.143], ["Ga", 1.0, 0.3333, 0.143], ["N", 0.0, 0.5, 0.1548], ["N", 0.1667, 0.8333, 0.1548], ["N", 0.0, 0.0, 0.1548], ["N", 0.1667, 0.3333, 0.1548], ["N", 0.3333, 0.6667, 0.1548], ["N", 0.3333, 0.1667, 0.1548], ["N", 0.5, 0.5, 0.1548], ["N", 0.6667, 0.8333, 0.1548], ["N", 0.5, 0.0, 0.1548], ["N", 0.6667, 0.3333, 0.1548], ["N", 0.8333, 0.6667, 0.1548], ["N", 0.8333, 0.1667, 0.1548], ["Ga", 0.0, 0.5, 0.1907], ["Ga", 0.1667, 0.8333, 0.1907], ["Ga", 0.0, 0.0, 0.1907], ["Ga", 0.1667, 0.3333, 0.1907], ["Ga", 0.3333, 0.6667, 0.1907], ["Ga", 0.3333, 0.1667, 0.1907], ["Ga", 0.5, 0.5, 0.1907], ["Ga", 0.6667, 0.8333, 0.1907], ["Ga", 0.5, 0.0, 0.1907], ["Ga", 0.6667, 0.3333, 0.1907], ["Ga", 0.8333, 0.6667, 0.1907], ["Ga", 0.8333, 0.1667, 0.1907], ["N", 0.1667, 0.6667, 0.2024], ["N", 0.3333, 1.0, 0.2024], ["N", 0.1667, 0.1667, 0.2024], ["N", 0.3333, 0.5, 0.2024], ["N", 0.5, 0.8333, 0.2024], ["N", 0.5, 0.3333, 0.2024], ["N", 0.6667, 0.6667, 0.2024], ["N", 0.8333, 1.0, 0.2024], ["N", 0.6667, 0.1667, 0.2024], ["N", 0.8333, 0.5, 0.2024], ["N", 0.0, 0.8333, 0.2024], ["N", 1.0, 0.3333, 0.2024], ["H", 0.3333, 1.0, 0.2212], ["H", 0.1667, 0.1667, 0.2212], ["H", 0.3333, 0.5, 0.2212], ["H", 0.5, 0.8333, 0.2212], ["H", 0.6667, 0.6667, 0.2212], ["H", 0.6667, 0.1667, 0.2212], ["H", 0.8333, 0.5, 0.2212], ["H", 0.0, 0.8333, 0.2212], ["H", 1.0, 0.3333, 0.2212], ["Sr", 0.4524, 0.4653, 0.7718], ["Sr", 0.6612, 0.8336, 0.8856], ["Tb", 0.1695, 0.6686, 0.5727], ["O", 0.6355, 0.5847, 0.8076], ["Sr", 0.7464, 0.6914, 0.9472], ["Sr", 0.2441, 0.4092, 0.8274], ["O", 0.2242, 0.3754, 0.7538], ["O", 0.6993, 0.2857, 0.8108], ["O", 0.9151, 0.3124, 0.7611], ["O", 0.3705, 0.7533, 0.5487], ["O", 0.5073, 0.9849, 0.6501], ["Sr", 0.9173, 0.4121, 0.8354], ["O", 0.1808, 0.0116, 0.6511], ["Sr", 0.6627, 0.2212, 0.6737], ["Sr", 0.2974, 0.1641, 0.6875], ["O", 0.0242, 0.5671, 0.7999], ["O", 0.3968, 0.132, 0.5474], ["O", 0.2304, 0.5358, 0.9133], ["Sr", 0.1527, 0.085, 0.7949], ["O", 0.1778, 0.672, 0.6552], ["Sr", 0.4955, 0.1451, 0.7831], ["O", 0.3957, 0.2806, 0.8039], ["O", 0.8233, 0.9694, 0.7131], ["O", 0.499, 0.8592, 0.9151], ["Tb", 0.5859, 0.3905, 0.8282], ["Sr", 0.0459, 0.7781, 0.6303], ["O", 0.7883, 0.5151, 0.8508], ["Sr", 0.3509, 0.315, 0.9431], ["Sr", 0.7549, 0.8245, 0.7483], ["Sr", 0.2084, 0.7886, 0.8108], ["Sr", 0.0849, 0.8355, 0.7457], ["O", 0.0424, 0.0914, 0.5478], ["Sr", 0.8408, 0.6724, 0.5734], ["O", 0.2934, 0.1083, 0.9645], ["O", 0.7121, 0.7894, 0.5484], ["O", 0.1947, 0.3819, 0.9641], ["O", 0.9806, 0.5878, 0.5974], ["Sr", 0.506, 0.6598, 0.5757], ["Sr", 0.3119, 0.8834, 0.6804], ["Sr", 0.3806, 0.4797, 0.8853], ["O", 0.5066, 0.2967, 0.6624], ["O", 0.6129, 0.6144, 0.9076], ["O", 0.068, 0.3419, 0.8599], ["Sr", 0.6958, 0.4875, 0.6373], ["Sr", 0.019, 0.304, 0.9015], ["Sr", 0.2942, 0.4975, 0.7153], ["O", 0.4707, 0.3351, 0.8635], ["O", 0.3243, 0.5925, 0.7955], ["O", 0.0467, 0.4732, 0.5492], ["O", 0.5278, 0.6204, 0.7316], ["Sr", 0.7277, 0.0992, 0.6247], ["O", 0.2262, 0.2225, 0.9031], ["O", 0.5911, 0.3194, 0.7519], ["Tb", 0.4996, 0.9983, 0.571], ["Sr", 0.5468, 0.7437, 0.82], ["Sr", 0.9882, 0.5937, 0.6918], ["O", 0.0977, 0.9149, 0.8279], ["O", 0.2614, 0.5672, 0.5962], ["Sr", 0.0643, 0.0015, 0.9241], ["O", 0.1781, 0.2701, 0.6982], ["O", 0.5358, 0.5002, 0.965], ["O", 0.6232, 0.5304, 0.5953], ["Tb", 0.5028, 0.3329, 0.5741], ["Sr", 0.6514, 0.9077, 0.684], ["Sr", 0.6584, 0.4911, 0.7182], ["O", 0.3012, 0.8858, 0.5939], ["Sr", 0.0274, 0.1697, 0.7338], ["Sr", 0.2951, 0.7441, 0.8896], ["Sr", 0.0453, 0.0952, 0.627], ["Sr", 0.9544, 0.9109, 0.682], ["O", 0.6279, 0.9822, 0.7705], ["O", 0.8705, 0.6754, 0.6643], ["O", 0.0427, 0.2032, 0.8137], ["O", 0.868, 0.4018, 0.9172], ["O", 0.881, 0.0264, 0.904], ["O", 0.287, 0.9223, 0.775], ["Sr", 0.8588, 0.7352, 0.83], ["Sr", 0.7418, 0.0203, 0.9432], ["O", 0.8033, 0.3401, 0.6392], ["Sr", 0.4287, 0.6544, 0.9425], ["O", 0.9433, 0.9497, 0.9627], ["O", 0.2862, 0.7191, 0.9679], ["O", 0.5196, 0.9884, 0.7086], ["O", 0.2959, 0.2244, 0.5954], ["Sr", 0.1747, 0.3365, 0.5739], ["O", 0.9632, 0.2298, 0.6003], ["O", 0.8627, 0.2484, 0.9666], ["O", 0.2382, 0.9375, 0.9034], ["O", 0.5784, 0.1899, 0.5919], ["O", 0.0917, 0.7845, 0.5481], ["O", 0.7663, 0.8826, 0.8434], ["O", 0.1431, 0.9027, 0.7043], ["O", 0.8719, 0.5952, 0.9687], ["Sr", 0.9917, 0.0801, 0.8528], ["O", 0.5643, 0.0635, 0.9668], ["O", 0.8429, 0.6532, 0.743], ["O", 0.1888, 0.6277, 0.7364], ["O", 0.792, 0.3807, 0.7047], ["O", 0.7387, 0.1182, 0.549], ["O", 0.9646, 0.8933, 0.5987], ["Sr", 0.8355, 0.9961, 0.5742], ["Sr", 0.043, 0.4556, 0.6278], ["Sr", 0.7074, 0.1891, 0.7336], ["Sr", 0.6987, 0.3153, 0.9492], ["Sr", 0.3671, 0.9524, 0.9421], ["Sr", 0.831, 0.3381, 0.5759], ["O", 0.5129, 0.2479, 0.9174], ["Sr", 0.4, 0.1269, 0.627], ["Sr", 0.1733, 0.0025, 0.5723], ["O", 0.6356, 0.8087, 0.9658], ["Tb", 0.1342, 0.4929, 0.7692], ["Sr", 0.4185, 0.8383, 0.7475], ["Tb", 0.3632, 0.1531, 0.8894], ["O", 0.5895, 0.9038, 0.5938], ["O", 0.4152, 0.6701, 0.8578], ["Sr", 0.3867, 0.777, 0.624], ["Sr", 0.8274, 0.143, 0.7932], ["O", 0.9957, 0.9859, 0.7615], ["Sr", 0.7025, 0.4556, 0.8923], ["Sr", 0.064, 0.4974, 0.9487], ["O", 0.8363, 0.0101, 0.653], ["O", 0.6979, 0.4114, 0.5489], ["Sr", 0.8147, 0.4763, 0.7732], ["O", 0.4218, 0.4463, 0.549]]}, "structure_after_r2scan": {"lattice_angstrom": [[9.567, 5.524, 0.0], [-9.567, 5.524, 0.0], [0.0, 0.0, 54.481]], "sites_fractional": [["Ga", 0.008, 0.4951, 0.5177], ["Ga", 0.1532, 0.822, 0.5166], ["Ga", 0.0052, 0.0142, 0.517], ["Ga", 0.1659, 0.3305, 0.51], ["Ga", 0.3383, 0.6801, 0.5173], ["Ga", 0.3447, 0.1606, 0.5167], ["Ga", 0.4867, 0.4885, 0.5175], ["Ga", 0.6749, 0.8258, 0.5176], ["Ga", 0.5002, 0.0006, 0.5095], ["Ga", 0.6705, 0.3443, 0.5175], ["Ga", 0.8319, 0.6658, 0.5097], ["Ga", 0.8156, 0.1544, 0.518], ["N", 0.1667, 0.6643, 0.5038], ["N", 0.3249, 0.9868, 0.5029], ["N", 0.1793, 0.1692, 0.5031], ["N", 0.3301, 0.5062, 0.504], ["N", 0.511, 0.8362, 0.5036], ["N", 0.5008, 0.3325, 0.5037], ["N", 0.6576, 0.6537, 0.5032], ["N", 0.8321, 0.9988, 0.5042], ["N", 0.6637, 0.1741, 0.5031], ["N", 0.8438, 0.5027, 0.5037], ["N", 0.9964, 0.8401, 0.5035], ["N", 0.9913, 0.3208, 0.5041], ["Ga", 0.1667, 0.6662, 0.4682], ["Ga", 0.3306, 0.9983, 0.4671], ["Ga", 0.1686, 0.1656, 0.4673], ["Ga", 0.3346, 0.5026, 0.4677], ["Ga", 0.5017, 0.8321, 0.4675], ["Ga", 0.5003, 0.3335, 0.4682], ["Ga", 0.6638, 0.6649, 0.4673], ["Ga", 0.833, 1.0, 0.4685], ["Ga", 0.6681, 0.1696, 0.4673], ["Ga", 0.8349, 0.4987, 0.4675], ["Ga", 0.0011, 0.836, 0.4674], ["Ga", 0.997, 0.3315, 0.4678], ["N", 0.0, 0.5, 0.4556], ["N", 0.1667, 0.8333, 0.4556], ["N", 0.0, 0.0, 0.4556], ["N", 0.1667, 0.3333, 0.4556], ["N", 0.3333, 0.6667, 0.4556], ["N", 0.3333, 0.1667, 0.4556], ["N", 0.5, 0.5, 0.4556], ["N", 0.6667, 0.8333, 0.4556], ["N", 0.5, 0.0, 0.4556], ["N", 0.6667, 0.3333, 0.4556], ["N", 0.8333, 0.6667, 0.4556], ["N", 0.8333, 0.1667, 0.4556], ["Ga", 0.0, 0.5, 0.4197], ["Ga", 0.1667, 0.8333, 0.4197], ["Ga", 0.0, 0.0, 0.4197], ["Ga", 0.1667, 0.3333, 0.4197], ["Ga", 0.3333, 0.6667, 0.4197], ["Ga", 0.3333, 0.1667, 0.4197], ["Ga", 0.5, 0.5, 0.4197], ["Ga", 0.6667, 0.8333, 0.4197], ["Ga", 0.5, 0.0, 0.4197], ["Ga", 0.6667, 0.3333, 0.4197], ["Ga", 0.8333, 0.6667, 0.4197], ["Ga", 0.8333, 0.1667, 0.4197], ["N", 0.1667, 0.6667, 0.4079], ["N", 0.3333, 1.0, 0.4079], ["N", 0.1667, 0.1667, 0.4079], ["N", 0.3333, 0.5, 0.4079], ["N", 0.5, 0.8333, 0.4079], ["N", 0.5, 0.3333, 0.4079], ["N", 0.6667, 0.6667, 0.4079], ["N", 0.8333, 1.0, 0.4079], ["N", 0.6667, 0.1667, 0.4079], ["N", 0.8333, 0.5, 0.4079], ["N", 0.0, 0.8333, 0.4079], ["N", 1.0, 0.3333, 0.4079], ["Ga", 0.1667, 0.6667, 0.372], ["Ga", 0.3333, 1.0, 0.372], ["Ga", 0.1667, 0.1667, 0.372], ["Ga", 0.3333, 0.5, 0.372], ["Ga", 0.5, 0.8333, 0.372], ["Ga", 0.5, 0.3333, 0.372], ["Ga", 0.6667, 0.6667, 0.372], ["Ga", 0.8333, 1.0, 0.372], ["Ga", 0.6667, 0.1667, 0.372], ["Ga", 0.8333, 0.5, 0.372], ["Ga", 0.0, 0.8333, 0.372], ["Ga", 1.0, 0.3333, 0.372], ["N", 0.0, 0.5, 0.3602], ["N", 0.1667, 0.8333, 0.3602], ["N", 0.0, 0.0, 0.3602], ["N", 0.1667, 0.3333, 0.3602], ["N", 0.3333, 0.6667, 0.3602], ["N", 0.3333, 0.1667, 0.3602], ["N", 0.5, 0.5, 0.3602], ["N", 0.6667, 0.8333, 0.3602], ["N", 0.5, 0.0, 0.3602], ["N", 0.6667, 0.3333, 0.3602], ["N", 0.8333, 0.6667, 0.3602], ["N", 0.8333, 0.1667, 0.3602], ["Ga", 0.0, 0.5, 0.3243], ["Ga", 0.1667, 0.8333, 0.3243], ["Ga", 0.0, 0.0, 0.3243], ["Ga", 0.1667, 0.3333, 0.3243], ["Ga", 0.3333, 0.6667, 0.3243], ["Ga", 0.3333, 0.1667, 0.3243], ["Ga", 0.5, 0.5, 0.3243], ["Ga", 0.6667, 0.8333, 0.3243], ["Ga", 0.5, 0.0, 0.3243], ["Ga", 0.6667, 0.3333, 0.3243], ["Ga", 0.8333, 0.6667, 0.3243], ["Ga", 0.8333, 0.1667, 0.3243], ["N", 0.1667, 0.6667, 0.3126], ["N", 0.3333, 1.0, 0.3126], ["N", 0.1667, 0.1667, 0.3126], ["N", 0.3333, 0.5, 0.3126], ["N", 0.5, 0.8333, 0.3126], ["N", 0.5, 0.3333, 0.3126], ["N", 0.6667, 0.6667, 0.3126], ["N", 0.8333, 1.0, 0.3126], ["N", 0.6667, 0.1667, 0.3126], ["N", 0.8333, 0.5, 0.3126], ["N", 0.0, 0.8333, 0.3126], ["N", 1.0, 0.3333, 0.3126], ["H", 0.3333, 1.0, 0.2938], ["H", 0.1667, 0.1667, 0.2938], ["H", 0.3333, 0.5, 0.2938], ["H", 0.5, 0.8333, 0.2938], ["H", 0.6667, 0.6667, 0.2938], ["H", 0.6667, 0.1667, 0.2938], ["H", 0.8333, 0.5, 0.2938], ["H", 0.0, 0.8333, 0.2938], ["H", 1.0, 0.3333, 0.2938], ["Ga", 0.993, 0.4947, 0.0085], ["Ga", 0.1724, 0.8297, 0.002], ["Ga", 0.9915, 0.9969, 0.9948], ["Ga", 0.1733, 0.3474, 0.9964], ["Ga", 0.3277, 0.6789, 0.9986], ["Ga", 0.3216, 0.1596, 0.997], ["Ga", 0.5081, 0.5066, 0.9977], ["Ga", 0.6633, 0.8357, 0.9979], ["Ga", 0.5074, 0.0085, 0.9978], ["Ga", 0.6593, 0.3286, 0.0089], ["Ga", 0.8428, 0.6612, 0.9982], ["Ga", 0.8377, 0.1819, 0.9974], ["N", 0.1593, 0.662, 0.0142], ["N", 0.3351, 0.0007, 0.0108], ["N", 0.1597, 0.1692, 0.0092], ["N", 0.3421, 0.5136, 0.0101], ["N", 0.4986, 0.8388, 0.0112], ["N", 0.4912, 0.3298, 0.0113], ["N", 0.6774, 0.672, 0.0102], ["N", 0.8308, 0.0068, 0.0095], ["N", 0.6699, 0.168, 0.0134], ["N", 0.8276, 0.496, 0.0146], ["N", 0.0051, 0.835, 0.01], ["N", 0.0059, 0.3352, 0.0125], ["Ga", 0.1685, 0.668, 0.0495], ["Ga", 0.335, 0.0014, 0.047], ["Ga", 0.1641, 0.1665, 0.0456], ["Ga", 0.3343, 0.502, 0.0462], ["Ga", 0.5005, 0.8342, 0.0467], ["Ga", 0.4946, 0.3329, 0.0479], ["Ga", 0.668, 0.6681, 0.0463], ["Ga", 0.8331, 0.0006, 0.0457], ["Ga", 0.6673, 0.1634, 0.0486], ["Ga", 0.8326, 0.5017, 0.0501], ["Ga", 0.0003, 0.8349, 0.0466], ["Ga", 0.001, 0.3298, 0.0482], ["N", 0.0, 0.5, 0.0594], ["N", 0.1667, 0.8333, 0.0594], ["N", 0.0, 0.0, 0.0594], ["N", 0.1667, 0.3333, 0.0594], ["N", 0.3333, 0.6667, 0.0594], ["N", 0.3333, 0.1667, 0.0594], ["N", 0.5, 0.5, 0.0594], ["N", 0.6667, 0.8333, 0.0594], ["N", 0.5, 0.0, 0.0594], ["N", 0.6667, 0.3333, 0.0594], ["N", 0.8333, 0.6667, 0.0594], ["N", 0.8333, 0.1667, 0.0594], ["Ga", 0.0, 0.5, 0.0953], ["Ga", 0.1667, 0.8333, 0.0953], ["Ga", 0.0, 0.0, 0.0953], ["Ga", 0.1667, 0.3333, 0.0953], ["Ga", 0.3333, 0.6667, 0.0953], ["Ga", 0.3333, 0.1667, 0.0953], ["Ga", 0.5, 0.5, 0.0953], ["Ga", 0.6667, 0.8333, 0.0953], ["Ga", 0.5, 0.0, 0.0953], ["Ga", 0.6667, 0.3333, 0.0953], ["Ga", 0.8333, 0.6667, 0.0953], ["Ga", 0.8333, 0.1667, 0.0953], ["N", 0.1667, 0.6667, 0.1071], ["N", 0.3333, 1.0, 0.1071], ["N", 0.1667, 0.1667, 0.1071], ["N", 0.3333, 0.5, 0.1071], ["N", 0.5, 0.8333, 0.1071], ["N", 0.5, 0.3333, 0.1071], ["N", 0.6667, 0.6667, 0.1071], ["N", 0.8333, 1.0, 0.1071], ["N", 0.6667, 0.1667, 0.1071], ["N", 0.8333, 0.5, 0.1071], ["N", 0.0, 0.8333, 0.1071], ["N", 1.0, 0.3333, 0.1071], ["Ga", 0.1667, 0.6667, 0.143], ["Ga", 0.3333, 1.0, 0.143], ["Ga", 0.1667, 0.1667, 0.143], ["Ga", 0.3333, 0.5, 0.143], ["Ga", 0.5, 0.8333, 0.143], ["Ga", 0.5, 0.3333, 0.143], ["Ga", 0.6667, 0.6667, 0.143], ["Ga", 0.8333, 1.0, 0.143], ["Ga", 0.6667, 0.1667, 0.143], ["Ga", 0.8333, 0.5, 0.143], ["Ga", 0.0, 0.8333, 0.143], ["Ga", 1.0, 0.3333, 0.143], ["N", 0.0, 0.5, 0.1548], ["N", 0.1667, 0.8333, 0.1548], ["N", 0.0, 0.0, 0.1548], ["N", 0.1667, 0.3333, 0.1548], ["N", 0.3333, 0.6667, 0.1548], ["N", 0.3333, 0.1667, 0.1548], ["N", 0.5, 0.5, 0.1548], ["N", 0.6667, 0.8333, 0.1548], ["N", 0.5, 0.0, 0.1548], ["N", 0.6667, 0.3333, 0.1548], ["N", 0.8333, 0.6667, 0.1548], ["N", 0.8333, 0.1667, 0.1548], ["Ga", 0.0, 0.5, 0.1907], ["Ga", 0.1667, 0.8333, 0.1907], ["Ga", 0.0, 0.0, 0.1907], ["Ga", 0.1667, 0.3333, 0.1907], ["Ga", 0.3333, 0.6667, 0.1907], ["Ga", 0.3333, 0.1667, 0.1907], ["Ga", 0.5, 0.5, 0.1907], ["Ga", 0.6667, 0.8333, 0.1907], ["Ga", 0.5, 0.0, 0.1907], ["Ga", 0.6667, 0.3333, 0.1907], ["Ga", 0.8333, 0.6667, 0.1907], ["Ga", 0.8333, 0.1667, 0.1907], ["N", 0.1667, 0.6667, 0.2024], ["N", 0.3333, 1.0, 0.2024], ["N", 0.1667, 0.1667, 0.2024], ["N", 0.3333, 0.5, 0.2024], ["N", 0.5, 0.8333, 0.2024], ["N", 0.5, 0.3333, 0.2024], ["N", 0.6667, 0.6667, 0.2024], ["N", 0.8333, 1.0, 0.2024], ["N", 0.6667, 0.1667, 0.2024], ["N", 0.8333, 0.5, 0.2024], ["N", 0.0, 0.8333, 0.2024], ["N", 1.0, 0.3333, 0.2024], ["H", 0.3333, 1.0, 0.2212], ["H", 0.1667, 0.1667, 0.2212], ["H", 0.3333, 0.5, 0.2212], ["H", 0.5, 0.8333, 0.2212], ["H", 0.6667, 0.6667, 0.2212], ["H", 0.6667, 0.1667, 0.2212], ["H", 0.8333, 0.5, 0.2212], ["H", 0.0, 0.8333, 0.2212], ["H", 1.0, 0.3333, 0.2212], ["Sr", 0.4426, 0.4826, 0.768], ["Sr", 0.6332, 0.8439, 0.8834], ["Tb", 0.1674, 0.6645, 0.574], ["O", 0.6533, 0.6069, 0.8033], ["Sr", 0.7365, 0.6999, 0.9468], ["Sr", 0.2261, 0.416, 0.823], ["O", 0.2254, 0.401, 0.7486], ["O", 0.6731, 0.3126, 0.8096], ["O", 0.9196, 0.2968, 0.7582], ["O", 0.3686, 0.7472, 0.5492], ["O", 0.5025, 0.9861, 0.6524], ["Sr", 0.8926, 0.4164, 0.8324], ["O", 0.1776, 0.0121, 0.6511], ["Sr", 0.6614, 0.2205, 0.6738], ["Sr", 0.2932, 0.1869, 0.6847], ["O", 0.0136, 0.5614, 0.797], ["O", 0.3931, 0.1275, 0.5475], ["O", 0.2048, 0.5624, 0.9126], ["Sr", 0.1563, 0.0736, 0.7998], ["O", 0.1812, 0.678, 0.6578], ["Sr", 0.4839, 0.1746, 0.782], ["O", 0.3815, 0.3043, 0.8023], ["O", 0.8355, 0.9709, 0.7141], ["O", 0.4792, 0.8795, 0.9144], ["Tb", 0.5731, 0.4169, 0.8272], ["Sr", 0.0475, 0.7752, 0.6326], ["O", 0.7728, 0.5266, 0.8507], ["Sr", 0.3438, 0.3367, 0.9419], ["Sr", 0.7574, 0.8234, 0.7486], ["Sr", 0.2177, 0.7728, 0.8098], ["Sr", 0.0986, 0.8611, 0.7459], ["O", 0.0406, 0.0859, 0.5482], ["Sr", 0.8409, 0.6692, 0.5748], ["O", 0.2965, 0.1347, 0.9642], ["O", 0.7088, 0.786, 0.5487], ["O", 0.1917, 0.4062, 0.9646], ["O", 0.9798, 0.5849, 0.5991], ["Sr", 0.5038, 0.6559, 0.577], ["Sr", 0.3147, 0.8947, 0.6846], ["Sr", 0.3471, 0.4971, 0.8827], ["O", 0.511, 0.3024, 0.6617], ["O", 0.5772, 0.6264, 0.9087], ["O", 0.0534, 0.3659, 0.8586], ["Sr", 0.7023, 0.4884, 0.6378], ["Sr", 0.9948, 0.3351, 0.9004], ["Sr", 0.2955, 0.5226, 0.7105], ["O", 0.4505, 0.3614, 0.8628], ["O", 0.3133, 0.6047, 0.7912], ["O", 0.0418, 0.4702, 0.5498], ["O", 0.5331, 0.6363, 0.7275], ["Sr", 0.7224, 0.0884, 0.6263], ["O", 0.2092, 0.2444, 0.9018], ["O", 0.592, 0.3482, 0.751], ["Tb", 0.4964, 0.9915, 0.5718], ["Sr", 0.5576, 0.7687, 0.8148], ["Sr", 0.9906, 0.5949, 0.6964], ["O", 0.1107, 0.8921, 0.829], ["O", 0.2593, 0.5642, 0.5978], ["Sr", 0.0461, 0.0258, 0.9231], ["O", 0.1742, 0.2977, 0.6943], ["O", 0.5404, 0.4965, 0.9652], ["O", 0.6237, 0.5238, 0.5958], ["Tb", 0.501, 0.328, 0.5744], ["Sr", 0.6523, 0.907, 0.6878], ["Sr", 0.6637, 0.5091, 0.7147], ["O", 0.2988, 0.881, 0.5948], ["Sr", 0.0399, 0.1806, 0.7311], ["Sr", 0.2729, 0.7704, 0.8873], ["Sr", 0.0358, 0.0861, 0.6278], ["Sr", 0.9555, 0.9107, 0.6828], ["O", 0.629, 0.9167, 0.7775], ["O", 0.8737, 0.673, 0.6668], ["O", 0.0421, 0.19, 0.8164], ["O", 0.8444, 0.4217, 0.9177], ["O", 0.8608, 0.05, 0.903], ["O", 0.2974, 0.9334, 0.7757], ["Sr", 0.8647, 0.7535, 0.8316], ["Sr", 0.7168, 0.031, 0.9416], ["O", 0.7991, 0.3317, 0.6387], ["Sr", 0.4112, 0.6771, 0.9403], ["O", 0.941, 0.9506, 0.9628], ["O", 0.274, 0.7435, 0.9701], ["O", 0.5287, 0.9948, 0.7125], ["O", 0.2947, 0.2212, 0.5956], ["Sr", 0.173, 0.3329, 0.5758], ["O", 0.9586, 0.2229, 0.601], ["O", 0.8491, 0.2563, 0.9667], ["O", 0.2147, 0.9595, 0.9032], ["O", 0.5743, 0.184, 0.5924], ["O", 0.0913, 0.7821, 0.5484], ["O", 0.7621, 0.8922, 0.8442], ["O", 0.166, 0.9604, 0.7067], ["O", 0.8693, 0.6051, 0.9678], ["Sr", 0.9684, 0.1052, 0.8566], ["O", 0.5493, 0.0714, 0.9664], ["O", 0.8602, 0.6679, 0.739], ["O", 0.184, 0.6505, 0.7323], ["O", 0.7884, 0.3842, 0.7044], ["O", 0.736, 0.1136, 0.5491], ["O", 0.9615, 0.889, 0.5993], ["Sr", 0.8331, 0.9925, 0.5746], ["Sr", 0.0414, 0.4519, 0.6299], ["Sr", 0.7084, 0.2154, 0.7343], ["Sr", 0.6756, 0.3291, 0.9494], ["Sr", 0.3507, 0.9745, 0.9409], ["Sr", 0.8275, 0.333, 0.5778], ["O", 0.4933, 0.261, 0.9159], ["Sr", 0.3997, 0.1258, 0.6276], ["Sr", 0.171, 0.9981, 0.5733], ["O", 0.6254, 0.816, 0.965], ["Tb", 0.1186, 0.5022, 0.7642], ["Sr", 0.427, 0.838, 0.7506], ["Tb", 0.343, 0.1729, 0.8876], ["O", 0.5873, 0.8989, 0.5949], ["O", 0.403, 0.7031, 0.8566], ["Sr", 0.3809, 0.7768, 0.6265], ["Sr", 0.86, 0.1103, 0.7871], ["O", 0.9906, 0.0011, 0.7662], ["Sr", 0.677, 0.4714, 0.8915], ["Sr", 0.0425, 0.5184, 0.9491], ["O", 0.83, 0.001, 0.6546], ["O", 0.6978, 0.4065, 0.5492], ["Sr", 0.7968, 0.513, 0.775], ["O", 0.4213, 0.4449, 0.5493]]}, "definitions": "The barrier for holes is the channel's valence edge less the insulator's, and that for electrons is the insulator's conduction edge less the channel's. By our own rule, the glass's valence edge passes over one filled level for every 20 anions, which in oxides usually puts it 0.2 to 0.7 eV under the highest, and with nitrogen can put it further. Its conduction edge passes over up to as many empty levels that are spread over fewer than ten atoms.", "run_times": ["r²SCAN and HSE06 on the channel's crystal in our DFT code (4 atoms): 11 s on 16 vCPUs (Intel Xeon).", "melt, quench and vibrations of the glass with PET-MAD, 6 runs (92 atoms): 839 to 1,090 s each on 4 vCPUs (AMD EPYC, Intel Xeon).", "r²SCAN relaxation of the glass in our DFT code, 6 runs (92 atoms): 147 to 1,183 s each on 16 vCPUs (AMD EPYC, Intel Xeon).", "levels of the glass in our DFT code, once with HSE06 and twice with dielectric-dependent PBE0, 6 runs (92 atoms): 291 to 490 s each on 16 vCPUs (AMD EPYC, Intel Xeon).", "melt and quench of the insulator on the channel with PET-MAD, 10 runs (292 atoms): 576 to 1,419 s each on 16 vCPUs (AMD EPYC, Intel Xeon).", "r²SCAN relaxation of the stack in our DFT code, 10 runs (382 atoms): 804 to 1,933 s each on 16 vCPUs (AMD EPYC, Intel Xeon)."]}